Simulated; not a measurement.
{"formula": "YMg2Cr3S8", "space_group": "R-3m", "property": "band gap", "method": {"name": "HSE06, without phonons or spin–orbit coupling", "program": "dft", "known_error": "In our tests on 44 magnetic insulators of 3d metals, HSE06 missed the measured gap, mostly an edge of absorption, by 0.7 eV on average, and was usually too wide."}, "notes": ["Whether the gap is direct is judged in the zone of the magnetic cell, which is twice as large as the crystal's primitive cell and folds its bands.", "HSE06 can open a false gap in a magnetic chalcogenide, pnictide or intermetallic compound of V, Cr, Fe, Co or Ni that is really a metal, or make a real gap far too wide: in one of our tests three times the measured one.", "Excitations within a partly filled d shell can absorb light far below this gap.", "The remaining notes are on the crystal's structure and ground state.", "r²SCAN can choose the wrong magnetic order, or give one to a crystal that really has none."], "values": {"band_gap_eV": 2.55, "gap_type": "indirect", "least_direct_gap_eV": 2.72}, "structure": {"cell": {"a": 7.322, "c": 18.297}, "sites": [["Y", "3a", 0, 0, 0], ["Mg", "6c", 0, 0, 0.3755], ["Cr", "9d", 0.5, 0, 0.5], ["S", "6c", 0, 0, 0.2374], ["S", "18h", 0.1587, 0.8413, 0.0961]], "relaxed_in": "r²SCAN", "starting_structure": "a calculated one from the Materials Project"}, "ground_state": {"method": "r²SCAN", "program": "dft", "energy_above_hull_meV_per_atom": 53, "band_gap_eV": 1.74, "magnetic_order": "antiferromagnetic"}, "run_times": {"this_property": ["HSE06 single point with band energies (28 atoms, 16 k-points, bands at 4 k-points, spin-polarised): 1.8 min on 16 vCPUs (AMD EPYC)."]}}